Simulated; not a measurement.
{"formula": "TlBi2ScO6", "space_group": "R3", "property": "spin–orbit splittings at the band edges", "method": {"name": "r²SCAN with spin–orbit coupling", "program": "dft", "known_error": "In our tests on 11 semiconductors with no atom heavier than tellurium, r²SCAN's split-off energies were typically 5% under the measured ones (in Carrier and Wei, arXiv:cond-mat/0403409), while its gaps are usually too narrow, and its spin splittings have had only one test against measurement (Sakano et al., arXiv:1205.3005)."}, "notes": ["The bands, and so the gap, were made self-consistent with spin–orbit coupling, with no atom moved.", "The ground state's gap with the coupling is from another run, whose band edges were sought in another way.", "Coordinates of k are in the reciprocal axes of the conventional cell.", "The remaining notes are on the crystal's structure and ground state.", "The gap in r²SCAN is typically 20 to 30% too narrow, by our tests."], "structure": {"cell": {"a": 5.89, "c": 14.664}, "sites": [["Tl", "3a", 0, 0, 0], ["Bi", "3a", 0, 0, 0.2191], ["Bi", "3a", 0, 0, 0.7231], ["Sc", "3a", 0, 0, 0.5073], ["O", "9b", 0.0212, 0.4202, 0.783], ["O", "9b", 0.043, 0.7589, 0.6131]], "relaxed_in": "r²SCAN", "starting_structure": "a calculated one from the Alexandria database"}, "values": {"r²SCAN_gap_without_the_coupling_eV": 2.78, "r²SCAN_gap_with_the_coupling_eV": 2.66, "valence_top_at": "zone-boundary point k = (0, 0, 1.5)", "conduction_bottom_at": "near k = (0.08, 0.46, 1)", "valence_spin_splitting_meV": 0, "valence_spin_splitting_coefficient_α_eV_Å": "under 0.05", "conduction_spin_splitting_meV": 82, "conduction_spin_splitting_coefficient_α_eV_Å": 0.5}, "ground_state": {"method": "r²SCAN", "program": "dft", "energy_above_hull_meV_per_atom": 42, "magnetic_order": "none"}, "notes_on_the_results": {"notes": ["Without the coupling, neither edge is a threefold level that lies clear of the other bands, so no split-off energy is given.", "Spins at the valence edge: the band's two branches lie within 1 meV of each other. Near the zone-boundary point k = (0, 0, 1.5) they have no splitting that is linear in k, or one with a coefficient under 0.05 eV Å. The fit gives about 0.031, which is too small to be resolved here.", "Spins at the conduction edge: the band's two branches lie 82 meV apart. The edge lies 0.089 Å⁻¹ from the zone-boundary point k = (0, 0.5, 1), where time reversal makes them meet, and 22 meV lower than the band there. Near that point they part by 2αk, with a linear coefficient α of 0.50 eV Å roughly along [3 1 0], 0.14 roughly along [1 −2 −3], and next to nothing at right angles to both. The spins keep mostly to one axis, roughly along [3 1 −2]. Their component along it makes up 92% of their squared length, with each direction of k weighted by its splitting squared. The points that are equivalent to it, or nearly, have other axes, and over them all the share is 68%. Rashba's pattern makes up 64% of the spins' squared length, with the same weights."]}, "run_times": {"this_property": ["r²SCAN+SOC single point with band energies (10 atoms, 4×4×4 k-mesh, with a search for the band edges over many further k-points): 17 s on 16 vCPUs (Intel Xeon)."]}}